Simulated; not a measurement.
{"step": "acac* + O* → CH3C(O)CHC(CH2)O* + OH*", "abbreviations": {"acac": "acetylacetonate, C5H7O2"}, "face": "Rh(111)", "about": "Part of a network of reactions for the thermal atomic layer deposition of Rh on itself. The slab was cut from the crystal at rev-vdW-DF2's lattice (a = 3.811 Å), and is 6.6 Å thick, with its lowest 50% of atoms held. In rev-vdW-DF2's tests of this slab with Cl, CO and an adatom, a finer k-mesh than the energies' moved an energy of adsorption by up to 0.01 eV (0.6%), a wider cell (where the site was the same) by 0.04 eV (2.1%), and more held layers by 0.06 eV (3.0%), where the percentages are of those energies' mean size. The clean slab has no moment in rev-vdW-DF2, but r²SCAN+rVV10 has a magnetic state that is 3 meV an atom lower, which isn't used.", "method": "Plane-wave PAW DFT in our DFT code. rev-vdW-DF2 made the structures and vibrations, from starts that learned potentials proposed, and r²SCAN+rVV10, optB88-vdW and RPBE are single points on those structures. optB88-vdW is close kin to rev-vdW-DF2, so their agreement shows little, and RPBE has no dispersion, so it binds large fragments too weakly. A star marks what is adsorbed. Each fragment is alone in its cell on a clean face, where a film that grows is crowded and rough. Energies are electronic, with no zero-point energy unless they say so. The slab is Rh64, with its lowest 32 atoms held, in a cell of 1.01 nm² by 25 Å, with a dipole correction. Its k-mesh is 2×2 shifted for structures and 3×3 shifted for energies, which are extrapolated from a Gaussian smearing of 0.2 eV. Each energy had a search for lower electronic states. rev-vdW-DF2's also tested for a magnet, and the other methods have spin only where it found one. Wavenumbers are with the slab held still, so by the reduced mass the stretch of a bond to one of its atoms is too low, by up to about half where that atom is much the lighter. Reactants and products are each at their lowest found, and apart, from runs that aren't among those timed here. Atoms count as bonded within 1.22 times the sum of their covalent radii plus 0.1 Å, and hollows of different stacking aren't told apart.", "search": "The learned potential PET-MAD began 18 scans and 40 guesses with the bonds half made, and refined the lowest, which it also tried at 24 other places. Another learned potential climbed from 32 copies of the lowest tops. DFT tried 3 of the lowest paths, and a lower one may exist. Moves between sites and conformers are taken to be faster than the step. One calculator jumped between all these structures, which is the likely cause of any warning on its trajectory's energy.", "known_errors": ["Against 15 barriers of small molecules on Ru, Rh, Ir and NiAl, derived from measurements (three are those of functionals that match molecular beams, one of them RPBE), the mean absolute error was 0.41 eV (46% of the mean size) in rev-vdW-DF2, 0.50 (55%) in r²SCAN+rVV10, 0.35 (39%) in optB88-vdW and 0.16 (18%) in RPBE. On average rev-vdW-DF2 put the 7 from the gas 0.56 eV (77%) too low, the 5 splittings on the surface 0.29 eV (31%) too low and the 3 recombinations 0.28 eV (22%) too high. In rev-vdW-DF2, 29 differences between them of over 0.2 eV (0.87 on average) were 58% off, and 86% had the right sign. So rev-vdW-DF2 missed our pass mark (0.2 eV and 25%, with differences under 50% off and 85% right in sign). RPBE met it. Trends between faces are barely tested. No measured case had a halogen, a precursor or a large ligand, or was on Mo or a silicide.", "A random 162 steps were searched again on PET-MAD alone, about three times as hard and from another seed. In rev-vdW-DF2 its top was over 0.1 eV lower (about 14% of a typical barrier) in 24, and that much higher in 11. Only 10 of the lower ones were converged saddles that lead to the products, and those were at most 0.5 eV lower.", "As a test of the program alone, VASP made r²SCAN+rVV10 single points on the same structures for 1099 steps of smaller fragments without spin. Its barriers differed from our DFT code's by a mean 0.004 eV (0.6% of their mean size), and by at most 0.03."], "outcome": "The top is a saddle that was converged on DFT's forces, with a negative curvature along its mode. DFT relaxations from its two sides gave the structures before and after it. Those could stop at 0.05 eV/Å, so either may be a shelf and no true minimum.", "top_above_the_reactants_eV": {"rev-vdW-DF2": 1.11, "r²SCAN+rVV10": 1.1, "optB88-vdW": 1.17, "RPBE": 1.17, "range": "0.07 eV, 6% of their mean size (0.07 eV without RPBE)"}, "reaction_energy_eV": {"rev-vdW-DF2": 0.0, "r²SCAN+rVV10": -0.12, "optB88-vdW": 0.01, "RPBE": 0.04, "range": "0.16 eV, of values near zero (0.13 eV without RPBE)", "signs": "differ, but only by RPBE's"}, "rates": {"about": "By transition-state theory, at kT/h over the highest in free energy of the top and the two sides, with no tunnelling, diffusion or count of equivalent paths. Where two fragments meet, a constant is per site, and is to be multiplied by both coverages. The adsorbate's atoms vibrate harmonically on a rigid slab, with imaginary modes and those under 50 cm⁻¹ raised to that, which understates the entropy of what is loosely bound.", "°C": [200, 300, 400], "forward": {"rev-vdW-DF2_zero_point_change_to_the_top_eV": -0.17, "rev-vdW-DF2_prefactor_over_the_top_at_300_°C_per_s": "2.0e+13", "log10_rate_constant_per_s": {"rev-vdW-DF2": [3.2, 5.0, 6.3], "r²SCAN+rVV10": [3.3, 5.1, 6.4], "optB88-vdW": [2.5, 4.4, 5.8], "RPBE": [2.6, 4.5, 5.9], "range": [0.8, 0.7, 0.6], "range_without_RPBE": [0.8, 0.7, 0.6]}}, "backward": {"rev-vdW-DF2_zero_point_change_to_the_top_eV": -0.16, "rev-vdW-DF2_prefactor_over_the_top_at_300_°C_per_s": "3.8e+12", "log10_rate_constant_per_s": {"rev-vdW-DF2": [2.4, 4.2, 5.4], "r²SCAN+rVV10": [1.2, 3.2, 4.6], "optB88-vdW": [1.8, 3.7, 5.0], "RPBE": [2.2, 4.0, 5.3], "range": [1.2, 1.0, 0.8], "range_without_RPBE": [1.2, 1.0, 0.8]}}}, "in_rev-vdW-DF2": {"apart": {"acac*": "C to 1 Rh (×3); O to 2 Rh; O to 1 Rh", "O*": "O to 3 Rh", "CH3C(O)CHC(CH2)O*": "C to 1 Rh (×3); O to 1 Rh (×2)", "OH*": "O to 3 Rh"}, "along_the_path": {"before": {"eV_against_the_top_on_the_structures_mesh": -1.03, "parting_C10–H11_Å": 1.1, "forming_H11–O15_Å": 2.69, "bonded": "C to 1 Rh (×3); O to 1 Rh; O to 2 Rh; O to 3 Rh"}, "top": {"eV_against_the_top_on_the_structures_mesh": 0.0, "parting_C10–H11_Å": 1.43, "forming_H11–O15_Å": 1.35, "bonded": "O to 1 Rh (×2); C to 1 Rh (×3); O to 3 Rh"}, "after": {"eV_against_the_top_on_the_structures_mesh": -1.01, "parting_C10–H11_Å": 3.32, "forming_H11–O15_Å": 0.97, "bonded": "O to 1 Rh (×2); C to 1 Rh (×3); O to 3 Rh"}}, "at_the_top": {"bonds_to_the_slab_Å": {"O6–Rh(s)": [2.11], "C7–Rh(s)": [2.14], "C9–Rh(s)": [2.28], "C10–Rh(s)": [2.28], "O14–Rh(s)": [2.05], "O15–Rh(s)": [2.03, 2.04, 2.37]}, "own_bonds_Å": {"C1–C5": 1.5, "C5–O6": 1.29, "C5–C7": 1.44, "C7–C9": 1.48, "C9–C10": 1.47, "C9–O14": 1.33}, "bader_charge_e": -1.21, "bader_charges_e": {"C1": 0.0, "C5": 0.75, "O6": -1.08, "C7": -0.1, "C9": 0.62, "C10": -0.21, "O14": -1.01, "O15": -0.85}, "work_function_eV": {"clean": 5.43, "with_it": 4.71}, "d_band_centre_of_the_bonded_atoms_when_clean_eV": -1.77, "largest_move_of_a_slab_atom_Å": 0.17, "wavenumbers_cm-1": "1505i 65 81 87 119 147 220 233 259 305 317 319 365 413 430 466 485 543 565 592 645 758 812 884 912 936 972 979 1107 1146 1215 1259 1280 1334 1352 1379 1390 1414 1422 2927 2973 2991 3028 3038 3064", "structure_Å": "C1 0.00 0.00 3.23; H2 -0.33 1.00 2.91; H3 0.30 0.07 4.29; H4 -0.83 -0.72 3.14; C5 1.21 -0.43 2.44; O6 2.08 0.47 2.15; C7 1.41 -1.84 2.18; H8 0.66 -2.51 2.61; C9 2.75 -2.47 2.09; C10 3.99 -1.79 2.44; H11 4.99 -1.11 1.68; H12 4.72 -2.49 2.88; H13 3.84 -0.86 3.01; O14 2.72 -3.80 2.05; O15 6.13 -0.42 1.45; Rh(s) 2.37 0.57 0.06; Rh(s) 1.01 -1.77 0.07; Rh(s) 3.76 -1.80 0.17; Rh(s) 2.40 -4.16 0.06; Rh(s) 6.47 -1.82 0.01; Rh(s) 5.09 0.57 0.02; Rh(s) 7.77 0.54 0.04"}}, "run_times": ["a search for a fragment's poses with the learned potential PET-MAD (78 atoms): 331 s on 16 vCPUs (AMD EPYC).", "a search for a step's saddles with the learned potential PET-MAD (79 atoms): 1,401 s on 16 vCPUs (AMD EPYC).", "rev-vdW-DF2 search for a saddle and its ends in our DFT code, with the learned potential PET-MAD choosing the steps (79 atoms): 662 s on 16 vCPUs (AMD EPYC).", "rev-vdW-DF2 relaxation of a slab in our DFT code (64 atoms): 27 s on 16 vCPUs (AMD EPYC).", "rev-vdW-DF2 single point on a slab in our DFT code, with a search for lower electronic states, 3 runs (64 to 79 atoms): 18 to 297 s each on 16 vCPUs (AMD EPYC).", "r²SCAN+rVV10 single point on a slab in our DFT code, with a search for lower electronic states, 2 runs (64 to 79 atoms): 101 to 136 s each on 16 vCPUs (AMD EPYC).", "optB88-vdW single point on a slab in our DFT code, with a search for lower electronic states, 2 runs (64 to 79 atoms): 40 to 45 s each on 16 vCPUs (AMD EPYC).", "RPBE single point on a slab in our DFT code, with a search for lower electronic states, 2 runs (64 to 79 atoms): 29 to 58 s each on 16 vCPUs (AMD EPYC).", "searches for saddles and their ends with a learned potential, and not DFT (79 atoms): 20 s on one shared H100.", "rev-vdW-DF2 force constants of an adsorbate by finite differences in our DFT code, 3 runs (79 atoms): 328 to 524 s each on 16 vCPUs (AMD EPYC)."]}